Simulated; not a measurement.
{"material": "amorphous Si₉₄La₆ oxynitride with 48% N", "family": "silicate glasses and oxynitrides", "design": {"base": "Si", "second": "La", "second_percent": 6, "third": null, "third_percent": 0, "fourth": null, "fourth_percent": 0, "nitrogen": 48}, "nominal_atomic_percent": {"La": 2.32, "N": 29.46, "O": 31.91, "Si": 36.31}, "method": "The learned potential PET-MAD-S 1.6 cooled 6 melts of about 98 atoms (starting temperature 3500 to 4200 K) at 78 to 93 K/ps, with its pressure corrected to DFT's, to 45% of their starting temperature, and then to 300 K in a few ps. r²SCAN+rVV10 then relaxed each glass's atoms and volume at 0 K. Springs kept the hot anions from pairing. So fast a quench leaves more disorder than a real glass has, and the composition may really crystallise or unmix. VASP then calculated the cells in r²SCAN+rVV10 at one k-point, without spin. A cell counts as relaxed if no force is over 0.15 eV/Å. A learned potential proposes how the ions follow a strain or a field, and directions in which it slides are pinned. That can leave one cell's modulus a fifth too high. The moduli are Voigt's averages, an upper bound. Neighbours are counted within 1.32 times the cation's usual distance to its three nearest anions, and their means are over the cations. The mean bond length averages each kind of bond's median. The formation energy is from the elements' crystals and molecules, whose runs had their own cutoff and k-meshes, with no correction. ε∞ and the Born charges are plain r²SCAN's. The spectrum is VASP's r²SCAN+U, with a U of 3 eV on La's 4f shell, in Dudarev's form. It is of independent electrons on a 2×2×2 mesh, with the empty bands raised by HSE06's shift from r²SCAN+U's levels. Tauc's line is fitted where α is 30,000 to 200,000 per cm, and no gap is given where it ends well below the cells' lowest transitions. The index is at 633 nm, from ε∞ in a finite field, with that spectrum's dispersion.", "check_against_measurements": {"summary": "Against measurements on dense films and bulk glasses of oxides and oxynitrides, this method's mean error, and its root-mean-square error in a change, were: density 1% low and 5% (45 cases); Young's modulus 18% low and 21% (29 cases); index 1% high and 3% (34 cases); dielectric constant κ 3% low and 37% (76 cases); Tauc gap 13% low and 23% (31 cases, and 1 with no value). Over amorphous materials of all sorts, they were 1% high and 2% for 50 bond lengths, and 1% high and 13% for 53 coordination numbers. No formation energy or thermal conductivity was compared. Those cases had no U on La, so the Tauc gap and the index with it haven't been compared with measurements.", "properties": {"density": {"bar": "met", "least_change_taken_as_resolved": "12%"}, "Young's modulus": {"bar": "missed, with an error in a change of 21% (23% among films), against a bar of 11% and 64% for predicting no change", "least_change_taken_as_resolved": "26%"}, "refractive index": {"bar": "missed, with an error in a change of 4.1% among films, against a bar of 3.5% and 19% for predicting no change", "least_change_taken_as_resolved": "7%"}, "dielectric constant κ": {"bar": "missed, with an error in a change of 37% (45% among films), against a bar of 15% and 90% for predicting no change", "least_change_taken_as_resolved": "57%"}, "Tauc gap": {"bar": "missed, with an error in a change of 23%, against a bar of 9% and 39% for predicting no change", "least_change_taken_as_resolved": "26%"}, "mean bond length": {"bar": "missed, with an error in a change of 2.7% among films, against a bar of 2% and 22% for predicting no change", "least_change_taken_as_resolved": "4%"}, "mean coordination number": {"bar": "missed, with an error in a change of 13% (15% among films), against a bar of 10% and 69% for predicting no change", "least_change_taken_as_resolved": "17%"}}}, "density_g_per_cm3": {"mean": 3.083, "standard_error": 0.05, "cells": 6}, "youngs_modulus_gpa": {"mean": 153.696, "standard_error": 5.665, "cells": 6}, "refractive_index": {"mean": 1.796, "standard_error": 0.01, "cells": 4}, "static_dielectric_constant": {"mean": 7.258, "standard_error": 0.244, "cells": 4}, "tauc_gap_ev": {"mean": 4.99, "standard_error": 0.16, "cells": 4}, "mean_coordination": {"mean": 4.132, "standard_error": 0.029, "cells": 6}, "mean_bond_length_angstrom": {"mean": 1.764, "standard_error": 0.011, "cells": 6}, "formation_energy_ev_per_atom": {"mean": -2.005, "standard_error": 0.011, "cells": 6}, "reuss_lower_bound_on_youngs_modulus_gpa": 143.977, "neighbours": {"La": {"N": {"number": 3.071, "median_distance_angstrom": 2.505}, "O": {"number": 2.857, "median_distance_angstrom": 2.555}}, "N": {"La": {"number": 0.247, "median_distance_angstrom": 2.505}, "Si": {"number": 2.787, "median_distance_angstrom": 1.73}}, "O": {"La": {"number": 0.213, "median_distance_angstrom": 2.555}, "Si": {"number": 1.989, "median_distance_angstrom": 1.638}}, "Si": {"N": {"number": 2.266, "median_distance_angstrom": 1.73}, "O": {"number": 1.748, "median_distance_angstrom": 1.638}}}, "spectrum": {"note": "Near and below the gap it includes the defect states that so fast a quench leaves.", "photon_energy_ev": [4.0, 4.5, 5.0, 5.5, 6.0, 6.5, 7.0, 7.5, 8.0], "epsilon_2": [0.0, 0.014, 0.051, 0.148, 0.314, 0.563, 1.01, 1.386, 1.862]}, "notes_on_the_results": {"remarks": ["HSE06's highest filled and lowest empty levels at Γ, which may be a defect's, lie 4.15, 4.72, 4.26, 4.10 eV apart in the cells. It puts the six levels on each side of the gap 1.00 eV further apart, on average, than r²SCAN+U does.", "Tauc's line is fitted to the cells' mean r²SCAN+U spectrum of independent electrons, raised by that much, where α is 30,000 to 200,000 cm⁻¹. α first reaches 10,000 cm⁻¹ at 5.15 eV and 100,000 cm⁻¹ at 6.65 eV.", "The cells' own indices are 1.770, 1.789, 1.817, 1.806, and those cells' mean density is 3.020 g/cm³."]}, "run_times": ["melt and quench on the learned potential PET-MAD-S 1.6 (with VASP's single points, to correct its pressure), 6 runs (96 to 101 atoms): 4,641 to 5,703 s each on 4 vCPUs (AMD EPYC, Intel Xeon).", "r²SCAN+rVV10 relaxation in VASP, 6 runs (96 to 101 atoms): 159 to 452 s each on 16 vCPUs (AMD EPYC, Intel Xeon).", "r²SCAN response to a field in VASP, 4 runs (96 to 101 atoms): 710 to 1,481 s each on 16 vCPUs (AMD EPYC, Intel Xeon).", "r²SCAN+rVV10 force constants in VASP, 4 runs (96 to 101 atoms): 312 to 474 s each on 16 vCPUs (AMD EPYC, Intel Xeon).", "r²SCAN+rVV10 elastic constants in VASP, 6 runs (96 to 101 atoms): 694 to 1,317 s each on 16 vCPUs (AMD EPYC, Intel Xeon).", "HSE06 levels in VASP, 4 runs (96 to 101 atoms): 138 to 175 s each on 16 vCPUs (AMD EPYC, Intel Xeon).", "r²SCAN+U levels in VASP, 4 runs (96 to 101 atoms): 116 to 146 s each on 4 vCPUs (AMD EPYC, Intel Xeon).", "r²SCAN+U optical spectrum in VASP, 4 runs (96 to 101 atoms): 332 to 630 s each on 16 vCPUs (AMD EPYC, Intel Xeon)."]}